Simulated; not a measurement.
{"formula": "Sc4PtAg2In", "space_group": "R-3m", "property": "surface energy and work function", "of": {"face": "(0 1 -1 2)", "termination": "Ag, with Sc at 0.86 Å beneath it as cut"}, "method": {"name": "r²SCAN on a slab", "program": "dft", "known_error": "In our r²SCAN tests, work functions were 0.2 eV too low on average and up to 0.7 (37 faces of 16 crystals), and five elements' mean surface energies within 21% of measurement; compounds' are untested."}, "notes": ["The surface stress is rough: in our test on one face of a metal, it went from 0.8 to 1.9 N/m with the mesh and the thickness.", "The cut parts a slightly buckled plane of atoms, and a face that ends in the whole plane can have very different values.", "The cut breaks 19.8 Sc–Ag (2.85 to 3.10 Å), 14.9 Sc–Sc (3.24 to 3.69 Å), 5.0 Ag–In (3.30 Å), 5.0 Sc–In (3.04 Å) and 5.0 Sc–Pt (2.91 Å) bonds per nm², for the two new faces together.", "The slab is bare and stoichiometric. A learned potential (PET-OMat) chose its cut and starting positions, from which r²SCAN relaxed it. A reconstruction may have been missed, and no other thickness was tried.", "The values leave out spin–orbit coupling."], "structure": {"cell": {"a": 4.838, "c": 23.56}, "sites": [["Sc", "6c", 0, 0, 0.1155], ["Sc", "6c", 0, 0, 0.3681], ["Pt", "3a", 0, 0, 0], ["Ag", "6c", 0, 0, 0.2416], ["In", "3b", 0, 0, 0.5]], "relaxed_in": "r²SCAN", "starting_structure": "a calculated one from the Alexandria database", "slab": {"atoms": 24, "thickness_A": 11.8, "surface_cell": {"a": 4.84, "b": 8.34, "gamma": 90.0}}}, "values": {"surface_energy_J_per_m2": 1.2, "work_function_eV": 3.09, "tensile_surface_stress_averaged_over_directions_N_per_m": 2.0, "outer_atoms_move_out_from_slab_middle_A": {"Ag": -0.23}}, "ground_state": {"method": "r²SCAN", "program": "dft", "energy_above_hull_meV_per_atom": 8, "magnetic_order": "none"}, "run_times": {"this_property": ["The learned potential PET-OMat, first guess at the structure, which DFT may not use (8 atoms): 7 s on 4 vCPUs (AMD EPYC).", "The learned potential PET-OMat, screening and relaxations of candidate slabs, 4 runs (at most 112 atoms): from 34 s (1 face) to 3.5 min (14 faces) on 16 vCPUs, summing to 5.4 min.", "r²SCAN relaxation in a fixed cell, 5 runs (cell with vacuum): from 9 s (16 atoms, 64 k-points, 5 steps) to 2.4 min (48 atoms, 24 k-points, 7 steps) on 16 vCPUs, summing to 5.8 min.", "r²SCAN single point, 10 runs: from 22 s (8 atoms, 1,296 k-points) to 2.5 min (16 atoms, 756 k-points) on 16 vCPUs, summing to 11 min.", "Together these used 5.9 vCPU-hours.", "These runs were for 5 cuts of its faces together."]}}